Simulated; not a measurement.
{"formula": "AgMnTe3", "space_group": "C2/c", "property": "relaxed structure and formation energy", "method": {"name": "r²SCAN+rVV10", "program": "dft"}, "notes": ["A learned potential took the relaxation's first steps, and DFT finished it. No distortion of lower symmetry was looked for, except any that an order of spins or orbitals brings, so the crystal may be unstable against one.", "The values with spin–orbit coupling rest on a further run, with no atom moved and the spins started along c. All the others leave it out.", "The hull is built from a list of measured and predicted phases of these elements, in the same method. Most of those were relaxed by a learned potential and then loosely by DFT, which in a few left the potential's cell as it was.", "In our tests the cohesive energies of 22 transition metals missed by 0.4 eV per atom on average, and a compound carries its elements' errors in proportion.", "The states at the Fermi level are averaged over about 0.1 eV.", "A label such as Mn1 counts that element's sites, in the structure's order.", "The formation energy is relative to fcc Ag, antiferromagnetic δ-Mn (lower in r²SCAN+rVV10 than its usual form) and trigonal Te.", "Our list of phases has no other structure of this formula, so none was compared.", "r²SCAN+rVV10 can give a metal moments that are too large, or that the real one lacks, and can choose the wrong order."], "structure": {"cell": {"a": 11.945, "b": 14.593, "c": 6.846, "beta": 114.96}, "sites": [["Ag", "8f", 0.1167, 0.0155, -0.0391], ["Mn", "4e", 0, 0.438, 0.25], ["Mn", "4e", 0, 0.6977, 0.25], ["Te", "8f", 0.1296, 0.291, 0.194], ["Te", "8f", 0.1227, 0.1461, 0.674], ["Te", "8f", 0.1485, 0.4319, 0.6916]], "relaxed_in": "r²SCAN+rVV10", "before_relaxation": {"source": "a calculated one from the Alexandria database", "space_group": "C2/c", "cell": {"a": 12.529, "b": 14.262, "c": 6.805, "beta": 115.32}, "sites": [["Ag", "8f", 0.1152, 0.0252, 0.0077], ["Mn", "4e", 0, 0.4362, 0.25], ["Mn", "4e", 0, 0.7015, 0.25], ["Te", "8f", 0.1191, 0.2946, 0.1884], ["Te", "8f", 0.1292, 0.1475, 0.7042], ["Te", "8f", 0.1355, 0.4327, 0.6877]]}}, "values": {"formation_energy_eV_per_atom": -0.201, "energy_above_hull_meV_per_atom": 69, "cohesive_energy_eV_per_atom": 3.03, "band_gap_eV": 0.0, "states_at_fermi_level_per_eV_per_atom": 0.41, "unenhanced_sommerfeld_coefficient_mJ_per_K2_per_mol_of_atoms": 0.98, "density_g_per_cm3": 6.7, "volume_Å3_per_atom": 27.05, "magnetic_order": "ferromagnetic", "kind_of_order_is_decided_in_this_method": true, "net_moment_μB_per_formula_unit": 3.79, "formation_energy_with_spin_orbit_eV_per_atom": -0.199, "band_gap_with_spin_orbit_eV": 0.0, "states_at_fermi_level_with_spin_orbit_per_eV_per_atom": 0.42, "dimensions_of_bonding": 3, "is_polar": false, "nearest_neighbours_Å": {"Mn–Te": 2.73, "Ag–Te": 2.76}, "neighbours": {"Ag": "5 Te at 2.76 to 3.59 Å and 4 Ag (1 at 3.05, 1 at 3.09 and 2 at 3.45 Å) [2 more Te at 4.30 to 4.41 Å]", "Mn1": "6 Te (2 at 2.74, 2 at 2.77 and 2 at 2.79 Å) [MnTe₆ octahedron, angles 78 to 95°]", "Mn2": "6 Te (2 at 2.73, 2 at 2.77 and 2 at 2.87 Å) [MnTe₆ octahedron, angles 75 to 96°]", "Te1": "2 Mn at 2.77 Å and 1 Te at 2.86 Å", "Te2": "3 Ag (2 at 2.76 and 1 at 3.23 Å), 1 Te at 2.86 Å and 1 Mn at 2.87 Å", "Te3": "3 Mn (1 at 2.73, 1 at 2.74 and 1 at 2.79 Å) and 2 Ag at 2.91 and 3.59 Å"}, "shortest_distances_of_other_pairs_Å": {"Mn–Mn": 3.79}, "lowest_mixture_of_other_formulas": [{"formula": "MnTe2", "space_group": "P-3m1", "share_of_atoms": 0.6, "formation_energy_eV_per_atom": -0.41, "structure_is_by_analogy": true}, {"formula": "Ag2Te", "space_group": "P2_1/c", "share_of_atoms": 0.3, "formation_energy_eV_per_atom": -0.081, "structure_is_from": "the Materials Project"}, {"formula": "Te", "share_of_atoms": 0.1}], "energy_above_that_mixture_meV_per_atom": 69}, "notes_on_the_results": {"notes": ["Through its 5 Te, Ag shares edges with 4 Ag and 2 Mn, and corners with 5 Mn. Through its 6 Te, Mn1 shares edges with 2 Ag and 5 Mn, and corners with 4 Ag. Through its 6 Te, Mn2 shares edges with 2 Ag and 3 Mn, and corners with 6 Ag.", "The MnTe₂ in the mixture lies 5 meV per atom below a measured form, which is in space group Pa-3 (COD 1011352)."], "on_the_method": {"known_error": "On compounds with a large volume per atom in our tests, it missed measured formation enthalpies by 0.06 eV per atom and volumes by 1.7% on average. Its competing phases and elements may have used any of our builds. Put on one zero, their energies agreed within 0.13 meV per atom in nine of ten, but about one magnetic run in fifty ended in another state."}}, "run_times": {"relaxation_and_ground_state": ["The learned potential PET-OMat, first guess at the structure, which DFT may not use (20 atoms): 12 s on 4 vCPUs (AMD EPYC).", "r²SCAN+rVV10 single point, 28 runs (spin-polarised): from 18 s (20 atoms, 80 k-points, light settings) to 2.5 min (40 atoms, 48 k-points, light settings) on 16 vCPUs, summing to 35 min.", "r²SCAN+rVV10 relaxation, 2 runs (spin-polarised): 2.4 min (20 atoms, 72 k-points, 15 steps) and 4.7 min (40 atoms, 40 k-points, 10 steps) on 16 vCPUs.", "r²SCAN+rVV10 single point with band energies (20 atoms, 200 k-points, bands at 154 k-points, spin-polarised): 2.3 min on 16 vCPUs (Intel Xeon).", "r²SCAN+rVV10 single point with density of states (20 atoms, 45 k-points, 360-point k-mesh for the density of states, spin-polarised): 1.7 min on 16 vCPUs (Intel Xeon).", "r²SCAN+rVV10+SOC single point with density of states (20 atoms, 45 k-points, 360-point k-mesh for the density of states): 5.6 min on 16 vCPUs (Intel Xeon).", "Together these used 14 vCPU-hours."]}}